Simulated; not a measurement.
{"material": "Na₀.₅Ag₀.₅NbO₃/PbTiO₃ on SrTiO₃(001)", "family": "junctions of perovskite oxides", "design": {"substrate": "SrTiO3", "face": "001", "first": "Na0.5Ag0.5NbO3", "second": "PbTiO3"}, "junction": "Na₀.₅Ag₀.₅NbO₃/PbTiO₃ on SrTiO₃(001)", "structure": "perovskite", "substrate": "SrTiO₃", "face": "(001)", "method": {"program": "dft", "version": "0.2.0 for most permittivities and relaxations of superlattices", "settings": "PAW at 520 eV. Each layer is relaxed in r²SCAN as a strained bulk crystal. Its band edges are those of a dielectric-dependent hybrid, which is PBE0 with its share of exact exchange set once to the inverse of the layer's electronic permittivity in r²SCAN. r²SCAN adds the shifts from a finer k-mesh and from spin–orbit coupling. The potentials at the atoms of an r²SCAN superlattice line up the two layers, whose middles are held while the interfaces relax, and the barriers are the mean of its two interfaces'."}, "check_against_measurements": {"summary": "The barrier for holes was compared with five measured junctions (Schafranek et al., 2011; Treske et al., 2015; Baniecki et al., 2017; Kim et al., 2019; Hoffmann et al., 2026), which are too few for a verdict. Two of the five are photoemission values that their authors think 0.3 and 0.4 eV too small, and two more junctions were left out since laboratories disagree. Its mean error was 0.58 eV in a value, more than the measured values' mean size of 0.34 eV, and 0.43 eV in a change between two junctions, which beats predicting no change (0.73 eV) only through one of the five. Two barriers calculated as 1.1 eV were measured as 0.16 and 0.30 eV, and one calculated as −0.54 eV as 0.15 eV. HSE06, which hadn't been chosen beforehand, did better on the same five, with 0.37 eV in a value and 0.16 eV in a change. The barrier for electrons did worse than predicting no change, with a mean error of 1.2 eV on six junctions, whose values were derived from valence offsets and gaps, or from tunnelling fits that their authors call underestimates (Kim et al., 2017 and 2019; Cho et al., 2021). Alloys and the gaps are unchecked.", "properties": {"barrier for holes": {"bar": "missed, with too few cases, an error in a change of 0.43 eV, against a bar of 0.35 and 0.73 for predicting no change, and an error in a value of 0.58 eV, against a bar of 0.17", "least_change_taken_as_resolved": "0.75 eV"}}, "failed": {"barrier for electrons": "an error in a change of 0.83 eV, against a bar of 0.13 and 0.27 for predicting no change"}}, "warnings": "An alloy is one small ordered cell, the interfaces are undoped, and the atoms don't vibrate. Whether a layer could be grown, or would relax its strain, separate or take another structure, is untested. Each bulk layer keeps a centre of inversion, so a ferroelectric is calculated unpolarised. The superlattice's free planes can polarise. In five junctions with a titanate, barring their moves in the plane changed the r²SCAN line-up by up to 0.05 eV. Relaxed in the DFT code's r²SCAN, eleven alloys' lattice constants lay from 0.1% below to 0.8% above the interpolated ones, so an alloy's strains can be out by that much. Two B cations in equal amounts are in rock-salt order, whose gap may be far from a random alloy's. The layers share an AO plane at one interface and a BO₂ plane at the other, and the barriers are the mean of the two. Those planes leave no charge even where the cations' valences differ, so any electron gas is left out.", "definitions": "The barrier for electrons is the second layer's conduction edge less the first's, and that for holes is the first's valence edge less the second's. Of the four methods, the last is the result, and the only one that the check against measurements speaks of. The substrate only sets the lattice in the plane. Strain is positive under tension, against a lattice that in an alloy is interpolated linearly between calculated ones.", "barriers_from_the_first_layer_into_the_second_eV": {"r²SCAN": {"electrons": 0.313, "holes": -0.142}, "HSE06": {"electrons": 0.531, "holes": -0.556}, "dielectric-dependent hybrid": {"electrons": 0.364, "holes": -0.5}, "that hybrid with spin–orbit coupling": {"electrons": 0.326, "holes": -0.404}}, "calculated_alignment": "staggered (type II)", "layers": [{"material": "Na₀.₅Ag₀.₅NbO₃", "is_an_ordered_model_of_an_alloy": true, "strains_along_the_cell_vectors_in_the_plane_percent": [0.02, 0.02], "principal_strains_in_the_plane_percent": [0.02, 0.02], "strain_along_the_growth_percent": 0.39, "mean_bonds_A": {"Nb–O": 1.989}, "mean_B_O_B_angles_degrees": {"in the plane": 158.3, "across the plane": 160.6}, "electronic_permittivity_r2scan": 6.39, "share_of_exact_exchange": 0.157, "orbitals_of_the_edges_r2scan": {"valence": {"O 2p": 0.421, "Ag 4d": 0.577}, "conduction": {"Nb 4d": 0.999}}, "gap_eV": {"r²SCAN": 1.638, "HSE06": 2.645, "dielectric-dependent hybrid": 2.578, "that hybrid with spin–orbit coupling": 2.487}, "structure_before_relaxing_A": {"symbols": ["O", "O", "O", "O", "O", "O", "O", "O", "O", "O", "O", "O", "Nb", "Nb", "Nb", "Nb", "Na", "Ag", "Na", "Ag"], "cell": [[5.524, 0.0, 0.0], [0.0, 5.524, 0.0], [0.0, 0.0, 7.810152]], "positions": [[1.2429, 1.5191, -0.195246], [4.0049, 1.2429, 0.195246], [1.5191, 4.2811, -0.195246], [4.2811, 4.0049, 0.195246], [0.276211, 0.0, 1.952538], [2.485789, 2.762, 1.952538], [1.2429, 1.5191, 4.100322], [4.0049, 1.2429, 3.709829], [1.5191, 4.2811, 4.100322], [4.2811, 4.0049, 3.709829], [-0.276211, 0.0, 5.857614], [3.038211, 2.762, 5.857614], [0.0, 0.0, 0.0], [2.762, 2.762, 0.0], [0.0, 0.0, 3.905076], [2.762, 2.762, 3.905076], [2.762, 0.0, 1.952538], [0.0, 2.762, 1.952538], [2.762, 0.0, 5.857614], [0.0, 2.762, 5.857614]]}, "structure_after_relaxing_A": {"symbols": ["O", "O", "O", "O", "O", "O", "O", "O", "O", "O", "O", "O", "Nb", "Nb", "Nb", "Nb", "Na", "Ag", "Na", "Ag"], "cell": [[5.524, 0.0, 0.0], [0.0, 5.524, 0.0], [0.0, 0.0, 7.841228]], "positions": [[1.200118, 1.561859, 7.505233], [3.911025, 1.149059, 0.002212], [1.612975, 4.374941, 7.839017], [4.323882, 3.962141, 0.335995], [0.205669, 0.265751, 1.960307], [2.493783, 2.560251, 1.960307], [1.200118, 1.561859, 4.256609], [3.911025, 1.149059, 3.918402], [1.612975, 4.374941, 3.922826], [4.323882, 3.962141, 3.584619], [5.318331, -0.265751, 5.880921], [3.030217, 2.963749, 5.880921], [0.0, 0.0, -0.0], [2.762, 2.762, -0.0], [0.0, 0.0, 3.920614], [2.762, 2.762, 3.920614], [2.78318, -0.02218, 1.960307], [0.037317, 2.723422, 1.960307], [2.74082, 0.02218, 5.880921], [-0.037317, 2.800578, 5.880921]]}}, {"material": "PbTiO₃", "is_an_ordered_model_of_an_alloy": false, "strains_along_the_cell_vectors_in_the_plane_percent": [-0.72, -0.72], "principal_strains_in_the_plane_percent": [-0.72, -0.72], "strain_along_the_growth_percent": 0.75, "mean_bonds_A": {"Ti–O": 1.966}, "mean_B_O_B_angles_degrees": {"in the plane": 171.3, "across the plane": 179.8}, "electronic_permittivity_r2scan": 7.59, "share_of_exact_exchange": 0.132, "orbitals_of_the_edges_r2scan": {"valence": {"O 2p": 0.729, "Pb 6s": 0.269}, "conduction": {"Ti 3d": 0.999}}, "gap_eV": {"r²SCAN": 1.809, "HSE06": 2.621, "dielectric-dependent hybrid": 2.442, "that hybrid with spin–orbit coupling": 2.41}, "structure_before_relaxing_A": {"symbols": ["O", "O", "O", "O", "O", "O", "O", "O", "O", "O", "O", "O", "Ti", "Ti", "Ti", "Ti", "Pb", "Pb", "Pb", "Pb"], "cell": [[5.524, 0.0, 0.0], [0.0, 5.524, 0.0], [0.0, 0.0, 7.903139]], "positions": [[1.2429, 1.5191, -0.197571], [4.0049, 1.2429, 0.197571], [1.5191, 4.2811, -0.197571], [4.2811, 4.0049, 0.197571], [0.276211, 0.0, 1.975785], [2.485789, 2.762, 1.975785], [1.5191, 1.2429, 4.14914], [4.2811, 1.5191, 3.753999], [1.2429, 4.0049, 4.14914], [4.0049, 4.2811, 3.753999], [-0.276211, 0.0, 5.927354], [3.038211, 2.762, 5.927354], [0.0, 0.0, 0.0], [2.762, 2.762, 0.0], [0.0, 0.0, 3.951569], [2.762, 2.762, 3.951569], [2.762, 0.0, 1.975785], [0.0, 2.762, 1.975785], [2.762, 0.0, 5.927354], [0.0, 2.762, 5.927354]]}, "structure_after_relaxing_A": {"symbols": ["O", "O", "O", "O", "O", "O", "O", "O", "O", "O", "O", "O", "Ti", "Ti", "Ti", "Ti", "Pb", "Pb", "Pb", "Pb"], "cell": [[5.524, 0.0, 0.0], [0.0, 5.524, 0.0], [0.0, -0.000672, 7.927784]], "positions": [[1.275947, 1.485381, 7.925175], [4.037947, 1.275946, 0.002609], [1.486053, 4.247381, 7.925175], [4.248053, 4.037946, 0.002609], [0.004009, -0.000168, 1.981946], [2.757991, 2.761832, 1.981946], [1.486053, 1.27561, 3.966501], [4.248053, 1.485717, 3.961283], [1.275947, 4.03761, 3.966501], [4.037947, 4.247717, 3.961283], [5.519991, -0.000504, 5.945838], [2.766009, 2.761496, 5.945838], [-0.0, -0.0, -0.0], [2.762, 2.762, -0.0], [0.0, -0.000336, 3.963892], [2.762, 2.761664, 3.963892], [2.761705, -0.000168, 1.981946], [0.000295, 2.761832, 1.981946], [2.762295, -0.000504, 5.945838], [-0.000295, 2.761496, 5.945838]]}}], "superlattice": {"thicknesses_A": {"Na₀.₅Ag₀.₅NbO₃": 21.6, "PbTiO₃": 25.8}, "atoms_held": [1, 3, 6, 8, 11, 14, 17, 20, 23, 26, 29, 31, 34, 36, 39, 42, 45, 48, 51, 53, 56, 59, 63, 66, 70, 73, 76, 79, 82, 85, 89, 92, 95, 98, 102, 105, 108, 111, 115, 118], "structure_before_relaxing_A": {"symbols": ["O", "O", "O", "O", "O", "O", "O", "O", "O", "O", "O", "O", "O", "O", "O", "O", "O", "O", "O", "O", "O", "O", "O", "O", "O", "O", "O", "O", "O", "O", "O", "O", "O", "Nb", "Nb", "Nb", "Nb", "Nb", "Nb", "Nb", "Nb", "Nb", "Nb", "Nb", "Na", "Na", "Na", "Ag", "Ag", "Ag", "Na", "Na", "Ag", "Ag", "Ag", "O", "O", "O", "O", "O", "O", "O", "O", "O", "O", "O", "O", "O", "O", "O", "O", "O", "O", "O", "O", "O", "O", "O", "O", "O", "O", "O", "O", "O", "O", "O", "O", "O", "O", "O", "O", "O", "O", "O", "Ti", "Ti", "Ti", "Ti", "Ti", "Ti", "Ti", "Ti", "Ti", "Ti", "Ti", "Ti", "Ti", "Pb", "Pb", "Pb", "Pb", "Pb", "Pb", "Pb", "Pb", "Pb", "Pb", "Pb", "Pb", "Pb"], "cell": [[5.524, 0.0, 0.0], [0.0, 5.524, 0.0], [0.0, -0.002184, 47.328675]], "positions": [[1.200118, 1.559675, 46.99268], [1.200118, 1.561859, 7.505233], [1.200118, 1.561859, 15.346461], [3.911025, 1.149059, 7.84344], [3.911025, 1.149059, 15.684668], [1.612975, 4.372757, 47.326464], [1.612975, 4.374941, 7.839017], [1.612975, 4.374941, 15.680245], [4.323882, 3.962141, 8.177223], [4.323882, 3.962141, 16.018451], [0.205669, 0.265751, 1.960307], [0.205669, 0.265751, 9.801535], [0.205669, 0.265751, 17.642763], [2.493783, 2.560251, 1.960307], [2.493783, 2.560251, 9.801535], [2.493783, 2.560251, 17.642763], [1.200118, 1.561859, 4.256609], [1.200118, 1.561859, 12.097837], [1.200118, 1.561859, 19.939065], [3.911025, 1.149059, 3.918402], [3.911025, 1.149059, 11.75963], [3.911025, 1.149059, 19.600858], [1.612975, 4.374941, 3.922826], [1.612975, 4.374941, 11.764054], [1.612975, 4.374941, 19.605282], [4.323882, 3.962141, 3.584619], [4.323882, 3.962141, 11.425847], [4.323882, 3.962141, 19.267075], [5.318331, 5.258249, 5.880921], [5.318331, 5.258249, 13.722149], [3.030217, 2.963749, 5.880921], [3.030217, 2.963749, 13.722149], [3.030217, 2.963749, 21.563377], [0.0, 0.0, -0.0], [0.0, 0.0, 7.841228], [0.0, 0.0, 15.682456], [2.762, 2.762, 7.841228], [2.762, 2.762, 15.682456], [0.0, 0.0, 3.920614], [0.0, 0.0, 11.761842], [0.0, 0.0, 19.60307], [2.762, 2.762, 3.920614], [2.762, 2.762, 11.761842], [2.762, 2.762, 19.60307], [2.78318, 5.50182, 1.960307], [2.78318, 5.50182, 9.801535], [2.78318, 5.50182, 17.642763], [0.037317, 2.723422, 1.960307], [0.037317, 2.723422, 9.801535], [0.037317, 2.723422, 17.642763], [2.74082, 0.02218, 5.880921], [2.74082, 0.02218, 13.722149], [5.486683, 2.800578, 5.880921], [5.486683, 2.800578, 13.722149], [5.486683, 2.800578, 21.563377], [1.275947, 1.485885, 23.542714], [1.275947, 1.485213, 31.470498], [1.275947, 1.484541, 39.398282], [4.037947, 1.275778, 23.547932], [4.037947, 1.275106, 31.475716], [4.037947, 1.274434, 39.4035], [4.037947, 1.275946, 0.002609], [1.486053, 4.247885, 23.542714], [1.486053, 4.247213, 31.470498], [1.486053, 4.246541, 39.398282], [4.248053, 4.037778, 23.547932], [4.248053, 4.037106, 31.475716], [4.248053, 4.036434, 39.4035], [4.248053, 4.037946, 0.002609], [0.004009, -0.000336, 25.527269], [0.004009, -0.001008, 33.455053], [0.004009, -0.00168, 41.382837], [2.757991, 2.761664, 25.527269], [2.757991, 2.760992, 33.455053], [2.757991, 2.76032, 41.382837], [1.486053, 1.275442, 27.511824], [1.486053, 1.27477, 35.439608], [1.486053, 1.274098, 43.367392], [4.248053, 1.485549, 27.506606], [4.248053, 1.484877, 35.43439], [4.248053, 1.484205, 43.362174], [1.275947, 4.037442, 27.511824], [1.275947, 4.03677, 35.439608], [1.275947, 4.036098, 43.367392], [4.037947, 4.247549, 27.506606], [4.037947, 4.246877, 35.43439], [4.037947, 4.246205, 43.362174], [5.519991, 0.0, 21.563377], [5.519991, -0.000672, 29.491161], [5.519991, -0.001344, 37.418945], [5.519991, -0.002016, 45.346729], [2.766009, 2.761328, 29.491161], [2.766009, 2.760656, 37.418945], [2.766009, 2.759984, 45.346729], [0.0, -0.000168, 23.545323], [0.0, -0.00084, 31.473107], [0.0, -0.001512, 39.400891], [2.762, 2.761832, 23.545323], [2.762, 2.76116, 31.473107], [2.762, 2.760488, 39.400891], [2.762, 2.762, 0.0], [0.0, -0.000504, 27.509215], [0.0, -0.001176, 35.436999], [0.0, -0.001848, 43.364783], [2.762, 2.761496, 27.509215], [2.762, 2.760824, 35.436999], [2.762, 2.760152, 43.364783], [2.761705, -0.000336, 25.527269], [2.761705, -0.001008, 33.455053], [2.761705, -0.00168, 41.382837], [0.000295, 2.761664, 25.527269], [0.000295, 2.760992, 33.455053], [0.000295, 2.76032, 41.382837], [2.762295, 0.0, 21.563377], [2.762295, -0.000672, 29.491161], [2.762295, -0.001344, 37.418945], [2.762295, -0.002016, 45.346729], [5.523705, 2.761328, 29.491161], [5.523705, 2.760656, 37.418945], [5.523705, 2.759984, 45.346729]]}, "structure_after_relaxing_A": {"symbols": ["O", "O", "O", "O", "O", "O", "O", "O", "O", "O", "O", "O", "O", "O", "O", "O", "O", "O", "O", "O", "O", "O", "O", "O", "O", "O", "O", "O", "O", "O", "O", "O", "O", "Nb", "Nb", "Nb", "Nb", "Nb", "Nb", "Nb", "Nb", "Nb", "Nb", "Nb", "Na", "Na", "Na", "Ag", "Ag", "Ag", "Na", "Na", "Ag", "Ag", "Ag", "O", "O", "O", "O", "O", "O", "O", "O", "O", "O", "O", "O", "O", "O", "O", "O", "O", "O", "O", "O", "O", "O", "O", "O", "O", "O", "O", "O", "O", "O", "O", "O", "O", "O", "O", "O", "O", "O", "O", "Ti", "Ti", "Ti", "Ti", "Ti", "Ti", "Ti", "Ti", "Ti", "Ti", "Ti", "Ti", "Ti", "Pb", "Pb", "Pb", "Pb", "Pb", "Pb", "Pb", "Pb", "Pb", "Pb", "Pb", "Pb", "Pb"], "cell": [[5.524, 0.0, 0.0], [0.0, 5.524, 0.0], [0.0, -0.002184, 47.328675]], "positions": [[1.305357, 1.515483, 47.12095], [1.200118, 1.561859, 7.505233], [1.175946, 1.583141, 15.334408], [3.911025, 1.149059, 7.84344], [3.866633, 1.105057, 15.677433], [1.557532, 4.308635, 47.306872], [1.612975, 4.374941, 7.839017], [1.613787, 4.383136, 15.663784], [4.323882, 3.962141, 8.177223], [4.334519, 3.940639, 16.02477], [0.208311, 0.225682, 1.992298], [0.205669, 0.265751, 9.801535], [0.182241, 0.274255, 17.628747], [2.528011, 2.594491, 1.972833], [2.493783, 2.560251, 9.801535], [2.477593, 2.603599, 17.626316], [1.171018, 1.58491, 4.254171], [1.200118, 1.561859, 12.097837], [1.12969, 1.64192, 19.894994], [3.868007, 1.108443, 3.916308], [3.911025, 1.149059, 11.75963], [3.89122, 1.160149, 19.538803], [1.642007, 4.399277, 3.949186], [1.612975, 4.374941, 11.764054], [1.659759, 4.436854, 19.558603], [4.37836, 3.924573, 3.590529], [4.323882, 3.962141, 11.425847], [4.333536, 3.971833, 19.317194], [5.314551, 5.246658, 5.886978], [5.318331, 5.258249, 13.722149], [3.036274, 2.938093, 5.885844], [3.030217, 2.963749, 13.722149], [2.943278, 2.934919, 21.553858], [-0.044075, -0.053173, 0.087143], [0.0, -0.0, 7.841228], [0.13452, 0.025654, 15.659965], [2.762, 2.762, 7.841228], [2.90501, 2.732534, 15.695088], [-0.03357, 0.156058, 3.975592], [0.0, -0.0, 11.761842], [0.011216, -0.115643, 19.575596], [2.799038, 2.919608, 3.895835], [2.762, 2.762, 11.761842], [2.708053, 2.640057, 19.604034], [2.707901, 5.584263, 1.951039], [2.78318, 5.50182, 9.801535], [2.86454, 5.412588, 17.608916], [0.043763, 2.760065, 1.901496], [0.037317, 2.723422, 9.801535], [0.038838, 2.715212, 17.643989], [2.717364, 0.101875, 5.897253], [2.74082, 0.02218, 13.722149], [5.506003, 2.835082, 5.898765], [5.486683, 2.800578, 13.722149], [5.469953, 2.710913, 21.729946], [1.329006, 1.48432, 23.434708], [1.275947, 1.485213, 31.470498], [1.312293, 1.497314, 39.365135], [4.109189, 1.383541, 23.576438], [4.037947, 1.275106, 31.475716], [4.112023, 1.383061, 39.413426], [4.046747, 1.309797, 0.000119], [1.450525, 4.256801, 23.554154], [1.486053, 4.247213, 31.470498], [1.471525, 4.270768, 39.389333], [4.147262, 4.187459, 23.679905], [4.248053, 4.037106, 31.475716], [4.205304, 4.136624, 39.413033], [4.258703, 4.045987, 0.200773], [0.067764, 0.113656, 25.530144], [0.004009, -0.001008, 33.455053], [0.070763, 0.102176, 41.381264], [2.696755, 2.804324, 25.526041], [2.757991, 2.760992, 33.455053], [2.74612, 2.830174, 41.376944], [1.37363, 1.432933, 27.560404], [1.486053, 1.27477, 35.439608], [1.381254, 1.44267, 43.440964], [4.18, 1.461399, 27.499328], [4.248053, 1.484877, 35.43439], [4.194654, 1.467381, 43.352602], [1.389385, 4.192224, 27.526302], [1.275947, 4.03677, 35.439608], [1.416155, 4.221438, 43.372703], [4.112402, 4.221509, 27.475143], [4.037947, 4.246877, 35.43439], [4.141397, 4.208142, 43.283399], [5.407427, -0.156602, 21.543252], [5.50428, 0.049794, 29.494189], [5.519991, -0.001344, 37.418945], [5.469381, -0.013228, 45.352635], [2.779491, 2.828243, 29.494786], [2.766009, 2.760656, 37.418945], [2.882129, 2.906981, 45.334746], [-0.010099, -0.11069, 23.555325], [0.0, -0.00084, 31.473107], [-0.01832, -0.073161, 39.388249], [2.756091, 2.648799, 23.557569], [2.762, 2.76116, 31.473107], [2.731637, 2.682879, 39.410044], [2.679511, 2.693056, 0.081696], [0.006792, -0.104156, 27.513555], [0.0, -0.001176, 35.436999], [-0.046194, -0.090877, 43.341778], [2.761149, 2.649263, 27.516805], [2.762, 2.760824, 35.436999], [2.723014, 2.681142, 43.399639], [2.761175, -0.209927, 25.549368], [2.761705, -0.001008, 33.455053], [2.680835, -0.189487, 41.375525], [0.0061, 2.560184, 25.51196], [0.000295, 2.760992, 33.455053], [-0.082471, 2.585767, 41.369439], [2.765786, -0.123479, 21.732051], [2.770339, -0.141385, 29.500898], [2.762295, -0.001344, 37.418945], [2.666256, -0.140337, 45.329766], [5.527672, 2.623736, 29.493565], [5.523705, 2.760656, 37.418945], [5.415708, 2.619524, 45.298936]]}}, "run_times": ["r²SCAN relaxation of a strained layer in the DFT code, 4 runs (20 atoms): 33 to 89 s each on 16 vCPUs (AMD EPYC, Intel Xeon).", "r²SCAN bands and permittivity of a strained layer in the DFT code, 2 runs (20 atoms): 65 to 157 s each on 16 vCPUs (AMD EPYC, Intel Xeon).", "r²SCAN, HSE06, dielectric-dependent hybrid and spin–orbit levels of a strained layer in the DFT code, 2 runs (20 atoms): 142 to 151 s each on 16 vCPUs (AMD EPYC).", "r²SCAN relaxation of the superlattice (120 atoms): 538 s on 16 vCPUs (Intel Xeon)."]}